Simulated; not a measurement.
{"title": "Selective deposition: binding and first reactions of aniline on β-Si₃N₄(0001) with 6.0 Cl and 6.0 NH per nm²", "notation": "A star marks what is bound to the surface.", "series": [{"series": "Selective deposition: aniline on each surface", "what_changes": "the surface"}, {"series": "Selective deposition: each inhibitor on β-Si₃N₄(0001) with 6.0 Cl and 6.0 NH per nm²", "what_changes": "the inhibitor"}], "method": {"slab": "The slab was cut from the bulk crystal, with five atomic planes. Its lowest layers are held at the bulk's places, and their cut bonds are capped with H. Its top was annealed with the learned potential PET-MAD-S 1.6, and r²SCAN+rVV10 then chose among several forms. For this record DFT relaxed all but the 60 held atoms of the slab's 141 (Si₄₅N₆₀H₂₇Cl₉), in a periodic cell of 13.16 by 13.16 Å at 120° (1.50 nm²) that is 30 Å high.", "dft": "Plane-wave PAW DFT, with a cutoff of 510 eV (around which the plane waves fade out), the Γ point alone, Gaussian smearing of 0.01 eV and a dipole correction. Each gas is one molecule in a box, at the same cutoff. Structures were converged on r²SCAN+rVV10's own forces, to 0.03 eV/Å unless a doubt says otherwise, by our optimiser, in which a learned potential only chooses the next point. Each energy is then a single point with a search for lower electronic states, magnetic ones included. The values in HSE06-D3(BJ), optB88-vdW, rev-vdW-DF2 and ωB97M-V are such single points on r²SCAN+rVV10's structures, and not those methods' own minima or saddles.", "search_for_poses": "Poses of the whole molecule were proposed by the learned potential PET-MAD-S 1.6.0 and another learned potential, from 240 starts and by brief heating. DFT relaxed 7 of the lowest. The bound state is the lowest that stayed whole, of those and of the reactions' own starts, and a lower one may exist.", "search_for_reactions": "The sorts of reaction were chosen by rule, from the molecule's groups and the face's sites. Each was searched with the potential PET-MAD (PET-MAD-S 1.6, learned from r²SCAN without spin), with D3(BJ) added, from many docked starts at a few sites of each kind and from the lowest poses, by climbing from half-made bonds and by driving them. A second search with a learned potential proposed further paths. DFT followed the likeliest paths of the likeliest sorts, going by their tops and by how firmly their products are held. A product is its own path's, and a lower one may lie at another site. A saddle has a negative curvature in DFT, and was followed down on both sides. No barrier was searched for between the gas, the bound state and a path's own start. A lower path, or another reaction altogether, may exist.", "warnings": "The optimiser's points go through the program's interface for dynamics, which can warn of a trajectory's energy whenever the search jumps to an unrelated structure. A real change of electronic state at a given structure shows against its single point, and is then listed as a doubt.", "states": "All of these are r²SCAN+rVV10's, unless a key names another method. An atom's number is its place in the cell, and a bonded neighbour is any atom within about 1.3 times the sum of the covalent radii, which at a saddle can be a mere contact. Energies count from the surface before the step, with any arriving gas far away. An imaginary wavenumber is from DFT's curvature along a direction that the optimiser's model gave, so its size is a lower limit. A slab's gap and edges are those of the whole thin slab at its k-points, surface states and underside included, so they aren't the material's own. Where a molecule has no bound empty level, its LUMO is a state of its box. The dipole is the whole cell's, and is positive where its positive end is on top. Lists of vibrations hold the other atoms still, and so can give a smaller imaginary one. Positions are those of the molecule and the atoms that hold it, with the vacuum along +z."}, "known_errors": ["This method's transition states missed our check against measurements: r²SCAN+rVV10 put 18 of 19, mostly of small molecules on silicon and metals, lower against the gas than experiments do, and was off by 0.38 eV on average (76% of their mean size, or 3.7 decades in a rate at 250 °C), and rev-vdW-DF2 by 0.30 eV (59%). A second check judged r²SCAN+rVV10's mean errors by pass marks that we fixed beforehand. Its measurements are mostly of small molecules, and its desorptions mostly of weakly bound ones, near 200 K. The 55 free-energy barriers to desorption from metals were 22% off, mostly too high, which passes, but is no better than guessing one value for all (rev-vdW-DF2 was 30% off, mostly too low, and misses). Without Au and Ag r²SCAN+rVV10's error is 32%, which would miss. The 31 on bare oxides and graphite were 18% off, which passes (rev-vdW-DF2 was 29% off, and misses). The 20 prefactors of desorption were 1.5 decades off, mostly too high, which only just passes, but is no better than guessing one value for all. The 16 free-energy barriers to a first reaction on metals were 26% off, mostly too low, which misses (rev-vdW-DF2 was 26% off, mostly too low, and misses). The 14 free-energy barriers to a layer's decomposition on metals were 51% off, mostly too high, which misses, and is no better than guessing one value for all (rev-vdW-DF2 was 50% off, and misses). The worst was four times too high, in a perfect layer that left its fragments no free site, and 3 more layers gave no value. The 10 chances that a precursor reacts at a collision were 4.2 decades off, too high in 8, which misses, and is no better than guessing one value for all (rev-vdW-DF2 was 4.0 decades off, too high in 8, and misses). About half of those references are our estimates from the dose that saturates a face, whereas the calculation is for its best site. The 12 chances that H₂ or CH₄ reacts at a collision with a metal were 1.6 decades off, too high in 12, which passes (rev-vdW-DF2 was 1.0 decades off, too high in 10, and passes). The 43 full layers' densities were 27% off, which misses. On metals the outcome was right for 42 of 43 molecules that react on heating, and 18 of 27 that leave whole, which misses. Another 5 of its slowest cases hadn't ended. No rate was checked for a precursor of Mo, Ru or Hf, on a native oxide, or for any precursor on a layer.", "In r²SCAN+rVV10, 39 bound states moved by 0.02 eV on average (1% of the binding), and by 0.2 eV at most. The tops of 34 fastest reactions moved by 0.11 eV (11% of the barrier): four were lower by 0.1 to 0.5 eV, and three were higher, the worst by 0.8 and 1.2 eV. Once a slower reaction's top fell by 0.5 eV, which made it the fastest. Both searches share their potentials and their rules for sites, so they can miss the same path.", "Outside the rates, energies are electronic ones, extrapolated to no smearing, with no zero-point, thermal or entropy terms and no spin–orbit coupling. They hold for this slab and coverage, and the slab's size wasn't varied for this case.", "The face is one ideal slab, without steps, defects or impurities other than any that its description names, and it carries one such molecule in each cell.", "These are calculated steps on ideal slabs, and no forecast of whether or where a film grows, even where the methods agree. A rule that we built on such steps called 22 of 50 published cases of selective deposition rightly (44%), where always saying “no selectivity” gets 25."], "binding": {"value": {"quantity": "adsorption energy, which is negative where it binds. With its sign turned it's the barrier to desorption, if none lies in the way of adsorption", "eV": {"r²SCAN+rVV10": -0.41, "HSE06-D3(BJ)": -0.46, "optB88-vdW": -0.51, "rev-vdW-DF2": -0.36, "ωB97M-V": -0.46}, "agreement": "The slab's 5 methods with dispersion agree on the sign, and span 0.15 eV, or 37% of r²SCAN+rVV10's value."}, "relaxed_poses_above_the_lowest_in_r²SCAN+rVV10_eV": "0.00, 0.00, 0.00, 0.01, 0.03, 0.04, 0.06. These are the relaxations' own energies, before any search for a lower magnetic state.", "held_by": "no bond or hydrogen bond, going by distances", "shortest_distances_Å": {"its N to the face's Cl": 3.28}, "states": {"the surface alone": {"bonded_neighbours_Å": {"Cl138": "Si90 2.07", "Cl140": "Si92 2.07"}, "bader_charges_e": {"Cl138": -0.79, "Cl140": -0.79}, "gap_eV": {"r²SCAN+rVV10": 4.64, "HSE06-D3(BJ)": 5.04}, "band_edges_from_the_vacuum_eV": {"r²SCAN+rVV10": {"highest_filled": -6.46, "lowest_empty": -1.82}, "HSE06-D3(BJ)": {"highest_filled": -7.08, "lowest_empty": -2.04}}, "dipole_e_Å": -1.1}, "the free molecule": {"bonded_neighbours_Å": {"N142": "H149 1.01, H150 1.01, C143 1.39", "H155": "C148 1.08"}, "bader_charges_e": {"N142": -1.15, "H155": 0.0}, "homo_lumo_gap_eV": {"r²SCAN+rVV10": 4.29, "HSE06-D3(BJ)": 5.05}}, "the bound molecule": {"bonded_neighbours_Å": {"Cl138": "Si90 2.06", "Cl140": "Si92 2.06", "N142": "H150 1.01, H149 1.01, C143 1.39", "H155": "C148 1.08"}, "bader_charges_e": {"Cl138": -0.79, "Cl140": -0.79, "N142": -1.16, "H155": 0.01, "sum over the atoms from the gas": 0.02}, "gap_eV": {"r²SCAN+rVV10": 3.56, "HSE06-D3(BJ)": 3.79}, "dipole_e_Å": -0.99}}, "vibrations": {"method": "r²SCAN+rVV10, harmonic, with imaginary wavenumbers written as negative", "moving_atoms": "C6H7N", "zero_point_energy_less_the_reactants_eV": 0.02, "wavenumbers_per_cm": [3661, 3556, 3185, 3168, 3162, 3148, 3146, 1653, 1639, 1620, 1528, 1498, 1376, 1364, 1306, 1200, 1178, 1134, 1061, 1049, 1014, 990, 972, 888, 834, 832, 764, 715, 634, 555, 534, 507, 420, 389, 357, 232, 76, 72, 56, 55, 25, 23]}, "positions_Å": "Si90 3.88 -3.58 12.99; Si92 7.74 1.36 12.99; Cl138 4.39 -2.70 14.78; Cl140 6.73 1.38 14.79; N142 5.82 -0.89 17.11; C143 4.70 -0.18 17.50; C144 3.47 -0.84 17.67; C145 2.33 -0.12 18.01; C146 2.39 1.26 18.18; C147 3.60 1.91 18.00; C148 4.75 1.21 17.66; H149 5.83 -1.87 17.36; H150 6.71 -0.44 17.28; H151 3.41 -1.91 17.55; H152 1.39 -0.64 18.14; H153 1.50 1.82 18.43; H154 3.66 2.99 18.12; H155 5.69 1.73 17.54"}, "reactions": [{"sort": "condensation of its N–H with the face's Cl", "equation": "Cl* + aniline → NHPh* + HCl", "reacting_bonds": {"where_the_path's_search_began": "in place of a Cl atom bonded to one Si", "bonds_to_form": ["H149–Cl135", "N142–Si87"], "bonds_to_break": ["Cl135–Si87", "H149–N142"]}, "outcome": "Two saddles were found on the path. The product has a lower form, which a learned potential found and DFT relaxed, and the way to it wasn't calculated.", "clusters": "A value “on a cluster” is the slab's in ωB97M-V, plus the named method's less ωB97M-V's on C6H13ClN4Si, which is cut from each structure around the reacting atoms, with H on its 5 cut bonds. A gas is its own cluster. Those runs are the DFT code's, all-electron and scalar-relativistic, with the functionals in x2c-TZVPPall with added diffuse functions, and with no counterpoise correction. CCSD(T) is on restricted Hartree–Fock orbitals, with a frozen core and frozen natural orbitals, in x2c-TZVPPall, and MP2 adds the step to x2c-QZVPPall with diffuse functions, without extrapolating. Whatever the cluster leaves out, such as most of a molecule's binding by dispersion, stays the hybrid's. As a test of the cut, the change from r²SCAN+rVV10 to ωB97M-V in the barrier differs by 0.03 eV between cluster and slab, or 2% of that value.", "values": [{"quantity": "barrier, from the bound molecule to the highest saddle", "eV": {"r²SCAN+rVV10": 1.76, "HSE06-D3(BJ)": 1.78, "optB88-vdW": 1.69, "rev-vdW-DF2": 1.65, "ωB97M-V": 1.75}, "agreement": "The slab's 5 methods with dispersion span 0.13 eV, or 7% of r²SCAN+rVV10's value."}, {"quantity": "energy of the highest saddle, from the reactants apart", "eV": {"r²SCAN+rVV10": 1.34, "CCSD(T) on a cluster": 1.3, "HSE06-D3(BJ)": 1.31, "optB88-vdW": 1.18, "rev-vdW-DF2": 1.29, "ωB97M-V": 1.29}, "agreement": "The slab's 5 methods with dispersion agree on the sign, and span 0.16 eV, or 12% of r²SCAN+rVV10's value."}, {"quantity": "reaction energy with all the products on the surface, from the reactants apart", "eV": {"r²SCAN+rVV10": 0.08, "CCSD(T) on a cluster": -0.08, "HSE06-D3(BJ)": -0.02, "optB88-vdW": -0.05, "rev-vdW-DF2": 0.1, "ωB97M-V": -0.01}, "agreement": "The slab's 5 methods with dispersion disagree on the sign, and span 0.15 eV, about a value near zero. CCSD(T) on a cluster has the opposite sign to r²SCAN+rVV10."}, {"quantity": "reaction energy with the by-product in the gas, from the reactants apart", "eV": {"r²SCAN+rVV10": 0.39, "CCSD(T) on a cluster": 0.22, "HSE06-D3(BJ)": 0.3, "optB88-vdW": 0.29, "rev-vdW-DF2": 0.38, "ωB97M-V": 0.28}, "agreement": "The slab's 5 methods with dispersion agree on the sign, and span 0.11 eV, or 28% of r²SCAN+rVV10's value."}, {"quantity": "the same, with the product in its settled form", "eV": {"r²SCAN+rVV10": 0.27, "HSE06-D3(BJ)": 0.21, "optB88-vdW": 0.18, "rev-vdW-DF2": 0.3, "ωB97M-V": 0.15}, "agreement": "The slab's 5 methods with dispersion agree on the sign, and span 0.15 eV, or 56% of r²SCAN+rVV10's value."}, {"quantity": "desorption energy of the by-product, which includes the surface's relaxation afterwards, with no barrier searched for", "eV": {"r²SCAN+rVV10": 0.31, "CCSD(T) on a cluster": 0.29, "HSE06-D3(BJ)": 0.32, "optB88-vdW": 0.34, "rev-vdW-DF2": 0.28, "ωB97M-V": 0.3}, "agreement": "The slab's 5 methods with dispersion agree on the sign, and span 0.06 eV, or 19% of r²SCAN+rVV10's value."}], "states": [{"state": "the path's start", "is": "a minimum", "energy_eV": -0.35, "lengths_Å": {"H149–Cl135": 3.13, "N142–Si87": 4.76, "Cl135–Si87": 2.08, "H149–N142": 1.01}, "bonded_neighbours_Å": {"Si87": "N98 1.69, N96 1.71, N81 1.73, Cl135 2.08", "Cl135": "Si87 2.08", "N142": "H150 1.01, H149 1.01, C143 1.39", "H149": "N142 1.01"}, "bader_charges_e": {"Si87": 3.18, "Cl135": -0.79, "N142": -1.16, "H149": 0.39, "sum over the atoms from the gas": 0.02}, "gap_eV": {"r²SCAN+rVV10": 3.51, "HSE06-D3(BJ)": 3.75}, "dipole_e_Å": -1.0}, {"state": "saddle 1", "is": "a saddle", "energy_eV": 1.34, "lengths_Å": {"H149–Cl135": 2.11, "N142–Si87": 2.13, "Cl135–Si87": 2.61, "H149–N142": 1.02}, "angles_deg": {"Si87–Cl135–H149": 64, "N142–H149–Cl135": 113, "Cl135–Si87–N142": 68, "H149–N142–Si87": 102}, "imaginary_wavenumber_per_cm": 97, "bonded_neighbours_Å": {"Si87": "N98 1.72, N96 1.73, N81 1.79, N142 2.13, Cl135 2.61", "Cl135": "Si87 2.61", "N142": "H150 1.02, H149 1.02, C143 1.46, Si87 2.13", "H149": "N142 1.02"}, "bader_charges_e": {"Si87": 3.05, "Cl135": -0.7, "N142": -1.27, "H149": 0.44}, "gap_eV": {"r²SCAN+rVV10": 3.88, "HSE06-D3(BJ)": 4.79}, "dipole_e_Å": -0.71}, {"state": "intermediate 1", "is": "a minimum", "energy_eV": 0.02, "lengths_Å": {"H149–Cl135": 1.72, "N142–Si87": 1.82, "Cl135–Si87": 4.11, "H149–N142": 1.12}}, {"state": "saddle 2", "is": "a saddle", "energy_eV": 0.18, "lengths_Å": {"H149–Cl135": 1.29, "N142–Si87": 1.75, "Cl135–Si87": 5.02, "H149–N142": 2.16}, "angles_deg": {"Si87–Cl135–H149": 2, "N142–H149–Cl135": 166, "Cl135–Si87–N142": 20, "H149–N142–Si87": 145}, "imaginary_wavenumber_per_cm": 31, "bonded_neighbours_Å": {"Si87": "N98 1.70, N96 1.72, N81 1.74, N142 1.75", "Cl135": "H149 1.29", "N142": "H150 1.02, C143 1.43, Si87 1.75", "H149": "Cl135 1.29"}, "bader_charges_e": {"Si87": 3.22, "Cl135": -0.34, "N142": -1.57, "H149": 0.32}, "gap_eV": {"r²SCAN+rVV10": 4.1, "HSE06-D3(BJ)": 4.32}, "dipole_e_Å": -1.1}, {"state": "the path's end", "is": "a minimum", "energy_eV": 0.08, "lengths_Å": {"H149–Cl135": 1.29, "N142–Si87": 1.73, "Cl135–Si87": 5.49, "H149–N142": 3.1}, "bonded_neighbours_Å": {"Si87": "N98 1.70, N96 1.72, N142 1.73, N81 1.74", "Cl135": "H149 1.29", "N142": "H150 1.01, C143 1.41, Si87 1.73", "H149": "Cl135 1.29"}, "bader_charges_e": {"Si87": 3.23, "Cl135": -0.35, "N142": -1.59, "H149": 0.32}, "gap_eV": {"r²SCAN+rVV10": 4.07, "HSE06-D3(BJ)": 4.3}, "dipole_e_Å": -1.08}, {"state": "the surface after the step", "is": "a minimum", "lengths_Å": {"N142–Si87": 1.73}, "bonded_neighbours_Å": {"Si87": "N98 1.70, N96 1.72, N142 1.73, N81 1.75", "N142": "H150 1.01, C143 1.42, Si87 1.73"}, "bader_charges_e": {"Si87": 3.22, "N142": -1.6}, "gap_eV": {"r²SCAN+rVV10": 3.84, "HSE06-D3(BJ)": 4.07}, "band_edges_from_the_vacuum_eV": {"r²SCAN+rVV10": {"highest_filled": -5.6, "lowest_empty": -1.75}, "HSE06-D3(BJ)": {"highest_filled": -6.04, "lowest_empty": -1.97}}, "dipole_e_Å": -1.05}, {"state": "the leaving gas", "is": "a molecule of HCl", "lengths_Å": {"H149–Cl135": 1.28}, "bonded_neighbours_Å": {"Cl135": "H149 1.28", "H149": "Cl135 1.28"}, "bader_charges_e": {"Cl135": -0.29, "H149": 0.29}, "homo_lumo_gap_eV": {"r²SCAN+rVV10": 7.77, "HSE06-D3(BJ)": 8.29}}, {"state": "the settled product", "bonded_neighbours_Å": {"Si87": "N98 1.70, N142 1.72, N96 1.72, N81 1.75", "N142": "H150 1.01, C143 1.40, Si87 1.72"}, "bader_charges_e": {"Si87": 3.22, "N142": -1.61}, "gap_eV": {"r²SCAN+rVV10": 4.04, "HSE06-D3(BJ)": 4.27}, "dipole_e_Å": -0.96}], "vibrations_at_its_top": {"method": "r²SCAN+rVV10, harmonic, with imaginary wavenumbers written as negative", "moving_atoms": "C6H9ClNSi", "zero_point_energy_less_the_reactants_eV": 0.08, "wavenumbers_per_cm": [3405, 3342, 3324, 3299, 3232, 3195, 3185, 3172, 3162, 1640, 1635, 1594, 1525, 1498, 1383, 1366, 1251, 1220, 1205, 1184, 1169, 1160, 1117, 1108, 1053, 1025, 1009, 985, 923, 843, 814, 782, 746, 709, 635, 599, 590, 547, 538, 525, 513, 459, 415, 402, 350, 242, 199, 181, 178, 104, 72, 54, 44, -87]}, "positions_Å": {"saddle 1": "N81 8.53 5.19 11.65; Si87 8.10 5.96 13.21; N96 8.79 7.54 13.21; N98 6.42 6.23 12.91; Cl135 9.91 4.72 14.62; N142 7.40 5.51 15.17; C143 7.47 6.42 16.30; C144 6.31 6.71 17.01; C145 6.35 7.60 18.08; C146 7.55 8.20 18.44; C147 8.71 7.89 17.74; C148 8.68 7.00 16.67; H149 7.95 4.68 15.40; H150 6.43 5.21 15.05; H151 5.37 6.25 16.73; H152 5.44 7.82 18.62; H153 7.58 8.90 19.26; H154 9.65 8.35 18.01; H155 9.58 6.77 16.13", "the surface after the step": "N81 8.54 5.17 11.57; Si87 8.10 6.00 13.04; N96 8.77 7.59 13.13; N98 6.43 6.25 12.91; N142 8.49 5.09 14.46; C143 8.19 5.46 15.80; C144 7.49 4.56 16.61; C145 7.21 4.87 17.93; C146 7.61 6.09 18.47; C147 8.31 6.98 17.67; C148 8.61 6.67 16.35; H150 8.21 4.13 14.31; H151 7.16 3.62 16.19; H152 6.66 4.16 18.54; H153 7.38 6.33 19.50; H154 8.64 7.93 18.07; H155 9.16 7.38 15.75"}}, {"sort": "scission of its N–H bond", "equation": "aniline → NHPh* + H*, by N–H scission, opening one of the face's Si–N bonds", "reacting_bonds": {"where_the_path's_search_began": "with the molecule's H brought to an N atom bonded to three Si, and its N to a Si atom bonded to one Cl and three N, across the bond between those", "bonds_to_form": ["H150–N79", "N142–Si85"], "bonds_to_break": ["N142–H150", "N79–Si85"]}, "outcome": "One saddle was found on the path.", "doubts": ["Some of these results are doubtful; see the notes after them."], "values": [{"quantity": "barrier, from the bound molecule to the highest saddle", "eV": {"r²SCAN+rVV10": 2.76, "HSE06-D3(BJ)": 2.79, "optB88-vdW": 2.75, "rev-vdW-DF2": 2.72, "ωB97M-V": 2.81}, "agreement": "The slab's 5 methods with dispersion span 0.09 eV, or 3% of r²SCAN+rVV10's value."}, {"quantity": "energy of the highest saddle, from the reactants apart", "eV": {"r²SCAN+rVV10": 2.35, "HSE06-D3(BJ)": 2.33, "optB88-vdW": 2.24, "rev-vdW-DF2": 2.35, "ωB97M-V": 2.35}, "agreement": "The slab's 5 methods with dispersion agree on the sign, and span 0.11 eV, or 5% of r²SCAN+rVV10's value."}, {"quantity": "reaction energy with all the products on the surface, from the reactants apart", "eV": {"r²SCAN+rVV10": 0.95, "HSE06-D3(BJ)": 0.94, "optB88-vdW": 0.84, "rev-vdW-DF2": 0.99, "ωB97M-V": 0.88}, "agreement": "The slab's 5 methods with dispersion agree on the sign, and span 0.15 eV, or 16% of r²SCAN+rVV10's value."}], "states": [{"state": "the saddle", "is": "a saddle", "energy_eV": 2.35, "lengths_Å": {"H150–N79": 1.55, "N142–Si85": 1.78, "N142–H150": 1.17, "N79–Si85": 3.04}, "angles_deg": {"N142–H150–N79": 149, "Si85–N79–H150": 42, "H150–N142–Si85": 91, "N79–Si85–N142": 59}, "imaginary_wavenumber_per_cm": 812, "bonded_neighbours_Å": {"N79": "Si67 1.66, Si43 1.67", "Si85": "N99 1.68, N94 1.70, N142 1.78, Cl133 2.06", "N142": "H149 1.02, H150 1.17, C143 1.46, Si85 1.78", "H150": "N142 1.17"}, "bader_charges_e": {"N79": -2.26, "Si85": 3.17, "N142": -1.5, "H150": 0.5, "sum over the atoms from the gas": -0.1}, "gap_eV": {"r²SCAN+rVV10": 4.03, "HSE06-D3(BJ)": 4.91}, "dipole_e_Å": -0.58}, {"state": "the path's end", "is": "a minimum", "energy_eV": 0.95, "lengths_Å": {"H150–N79": 1.01, "N142–Si85": 1.71, "N142–H150": 2.45, "N79–Si85": 3.14}, "bonded_neighbours_Å": {"N79": "H150 1.01, Si43 1.70, Si67 1.70", "Si85": "N142 1.71, N99 1.71, N94 1.73, Cl133 2.07", "N142": "H149 1.02, C143 1.41, Si85 1.71", "H150": "N79 1.01"}, "bader_charges_e": {"N79": -2.03, "Si85": 3.17, "N142": -1.64, "H150": 0.4, "sum over the atoms from the gas": -0.4}, "gap_eV": {"r²SCAN+rVV10": 3.92, "HSE06-D3(BJ)": 4.14}, "dipole_e_Å": -1.11}], "notes_on_the_results": {"doubts": ["The path's start lies 1.68 eV above the reactants apart. No path up to it was converged, so a higher saddle may lie there."]}}], "rates": {"about": "Rates are by transition-state theory, from each named method's energies on r²SCAN+rVV10's structures, with a value for each temperature. The spread is the range of the methods' logarithms. rev-vdW-DF2 and optB88-vdW are close kin, so their agreement shows little. Gases are ideal, with their translation, rigid rotation, symmetry number and spin. Calculated vibrations are r²SCAN+rVV10's harmonic ones, of the whole molecule and of the surface's light atoms that it engages. A small imaginary one counts as real, and any under 50 cm⁻¹ is raised to that. Estimated vibrations come from a rule of ours, which turns a gas's rigid motions into soft vibrations and is fitted to calculated ones, so their prefactors are only typical ones. On 919 calculated states, most of them outside that fit, it misses the free energy's thermal part by 12% on average (about 13-fold in a rate at 280 °C), and by far more with bulky ligands, so it's shifted to match a like calculated state where there is one. Every site is taken to cover 0.2 nm², to match the calculated one, to ignore its neighbours and to trap each molecule that strikes it while it's empty. Desorption follows from that by detailed balance. “At once” marks a constant over kT/h, about 10¹³ s⁻¹, where this theory fails and no spread is given. A reaction's rate is how fast an unreacted site is converted for good, if that were its only reaction. A product can fall back until its by-product leaves, or until a further step uses it up, which is assumed to take a second. Only the time that a site spends unreacted is counted, so a rate can exceed that step's. The rate includes the wait for a molecule, so it can't exceed the collisions, and methods that all reach that limit may still differ on the barrier. Tunnelling, other conformers and a weakly bound molecule's free gliding are left out, so the spread isn't the whole error. These are single steps on an ideal face, and not rates of growth.", "celsius": [150, 250, 350, 450], "gas_pressure_Pa": 10, "log10_collisions_with_a_site_per_second": [4.4, 4.4, 4.3, 4.3], "the_whole_molecule": {"vibrations": "calculated", "entropy_of_adsorption_J_per_mol_K_at_250_C_and_1_bar": -157, "desorption": {"log10_rate_constant_per_second": {"r²SCAN+rVV10": [12.8, "at once", "at once", "at once"], "rev-vdW-DF2": ["at once", "at once", "at once", "at once"], "optB88-vdW": [11.6, 12.6, "at once", "at once"], "HSE06-D3(BJ)": [12.2, 13.0, "at once", "at once"], "ωB97M-V": [12.2, 13.0, "at once", "at once"]}}, "log10_share_of_sites_taken_if_it_did_not_react": {"r²SCAN+rVV10": [-8.4, -9.1, -9.6, -9.9], "rev-vdW-DF2": [-8.9, -9.6, -10.0, -10.3], "optB88-vdW": [-7.2, -8.2, -8.8, -9.2], "HSE06-D3(BJ)": [-7.8, -8.6, -9.2, -9.6], "ωB97M-V": [-7.8, -8.7, -9.2, -9.6], "spread": [1.7, 1.4, 1.2, 1.1]}}, "reactions": [{"equation": "Cl* + aniline → NHPh* + HCl", "vibrations": "calculated", "over_its_transition_state_from_the_bound_molecule": {"log10_prefactor_per_second_at_250_C": 10.6, "arrhenius_activation_energy_eV_at_250_C": {"r²SCAN+rVV10": 1.77, "rev-vdW-DF2": 1.67, "optB88-vdW": 1.7, "HSE06-D3(BJ)": 1.79, "ωB97M-V": 1.76}, "log10_rate_constant_per_second": {"r²SCAN+rVV10": [-10.5, -6.5, -3.7, -1.8], "rev-vdW-DF2": [-9.3, -5.5, -2.9, -1.1], "optB88-vdW": [-9.7, -5.8, -3.2, -1.3], "HSE06-D3(BJ)": [-10.7, -6.7, -3.9, -1.9], "ωB97M-V": [-10.4, -6.4, -3.7, -1.7], "spread": [1.4, 1.2, 1.0, 0.8]}}, "log10_reverse_rate_constant_per_second": {"r²SCAN+rVV10": [-5.6, -2.5, -0.4, 1.1], "rev-vdW-DF2": [-4.8, -1.8, 0.2, 1.6], "optB88-vdW": [-5.1, -2.1, -0.1, 1.4], "HSE06-D3(BJ)": [-6.4, -3.2, -1.0, 0.6], "ωB97M-V": [-6.1, -2.9, -0.8, 0.8], "spread": [1.6, 1.4, 1.2, 1.0]}, "desorption_of_its_by_product": {"log10_prefactor_per_second_at_250_C": 14.3, "arrhenius_activation_energy_eV_at_250_C": {"r²SCAN+rVV10": 0.23, "rev-vdW-DF2": 0.2, "optB88-vdW": 0.26, "HSE06-D3(BJ)": 0.24, "ωB97M-V": 0.21}, "log10_rate_constant_per_second": {"r²SCAN+rVV10": [11.6, 12.1, 12.5, 12.7], "rev-vdW-DF2": [11.9, 12.4, 12.7, 12.9], "optB88-vdW": [11.3, 11.9, 12.2, 12.5], "HSE06-D3(BJ)": [11.5, 12.0, 12.4, 12.6], "ωB97M-V": [11.8, 12.3, 12.6, 12.8], "spread": [0.6, 0.5, 0.5, 0.4]}}, "log10_chance_that_a_colliding_molecule_reacts_before_it_leaves": {"r²SCAN+rVV10": [-23.3, -20.0, -17.7, -16.0], "rev-vdW-DF2": [-22.6, -19.4, -17.2, -15.6], "optB88-vdW": [-21.3, -18.4, -16.3, -14.8], "HSE06-D3(BJ)": [-22.9, -19.7, -17.4, -15.8], "ωB97M-V": [-22.6, -19.4, -17.2, -15.6], "spread": [2.0, 1.6, 1.4, 1.2]}, "log10_rate_per_site_per_second_if_it_were_the_only_reaction": {"r²SCAN+rVV10": [-18.9, -15.6, -13.3, -11.7], "rev-vdW-DF2": [-18.2, -15.1, -12.9, -11.3], "optB88-vdW": [-16.9, -14.0, -12.0, -10.5], "HSE06-D3(BJ)": [-18.5, -15.3, -13.1, -11.5], "ωB97M-V": [-18.2, -15.1, -12.9, -11.3], "spread": [2.0, 1.6, 1.3, 1.2]}}, {"equation": "aniline → NHPh* + H*, by N–H scission, opening one of the face's Si–N bonds", "note": "By r²SCAN+rVV10 at 350 °C its product mostly falls back, so its rate rests on the assumed further step, and would be higher if that is quicker.", "vibrations": "calculated and estimated", "over_its_transition_state_from_the_bound_molecule": {"log10_prefactor_per_second_at_250_C": 10.6, "log10_rate_constant_per_second": {"r²SCAN+rVV10": [-21.8, -15.6, -11.4, -8.4], "rev-vdW-DF2": [-21.3, -15.2, -11.1, -8.1], "optB88-vdW": [-21.7, -15.6, -11.4, -8.3], "HSE06-D3(BJ)": [-22.2, -15.9, -11.7, -8.6], "ωB97M-V": [-22.4, -16.1, -11.8, -8.7], "spread": [1.1, 0.9, 0.7, 0.6]}}, "log10_rate_per_site_per_second_if_it_were_the_only_reaction": {"r²SCAN+rVV10": [-30.2, -24.9, -22.9, -21.7], "rev-vdW-DF2": [-30.3, -25.1, -23.2, -22.1], "optB88-vdW": [-28.9, -23.9, -22.0, -21.0], "HSE06-D3(BJ)": [-30.0, -24.8, -22.8, -21.6], "ωB97M-V": [-30.2, -24.8, -22.4, -21.3], "spread": [1.4, 1.2, 1.2, 1.1]}}]}, "notes_on_the_results": {"doubts": ["The crystal's own narrow channels run straight through the slab, to its held back. Its lowest empty level lies at its back."]}, "run_times": ["placing of the adsorbate's starts, by geometry alone: 5 s on 4 vCPUs (AMD EPYC).", "relaxations with a learned potential, and not DFT, 2 runs (155 atoms): 2 to 44 s each on one shared H100.", "anneals by molecular dynamics, and relaxations with a learned potential, and not DFT, 3 runs (153 to 155 atoms): 43 to 79 s each on one shared H100.", "search for poses with the learned potential PET-MAD-S 1.6.0 and D3 (155 atoms): 1,759 s on 16 vCPUs (Intel Xeon).", "r²SCAN+rVV10 relaxation, with the learned potential PET-MAD choosing the steps, 13 runs (141 to 155 atoms): 43 to 154 s each on 16 vCPUs (AMD EPYC, Intel Xeon).", "r²SCAN+rVV10 single point, with a search for lower electronic states, 15 runs (141 to 155 atoms): 53 to 421 s each on 16 vCPUs (AMD EPYC, Intel Xeon).", "r²SCAN+rVV10 relaxation of a molecule in the DFT code, with the learned potential PET-MAD choosing the steps, 2 runs (2 to 14 atoms): 25 to 26 s each on 8 vCPUs (AMD EPYC, Intel Xeon).", "r²SCAN+rVV10 single point of a molecule in the DFT code, with a search for lower electronic states, 2 runs (2 to 14 atoms): 47 to 89 s each on 8 vCPUs (AMD EPYC, Intel Xeon).", "search for the step's paths with the learned potential PET-MAD and D3(BJ), 2 runs (155 atoms): 3,144 to 12,331 s each on 16 vCPUs (AMD EPYC).", "first guesses at the step's saddles with the learned potential PET-MAD and D3(BJ), 2 runs (155 atoms): 436 to 996 s each on 16 vCPUs (AMD EPYC, Intel Xeon).", "searches for saddles and their ends with a learned potential, and not DFT, 6 runs (155 atoms): 23 to 428 s each on one shared H100.", "turning groups about their bonds, with no energies, 2 runs: 3 to 4 s each on 4 vCPUs (AMD EPYC).", "checks of the proposed structures with the learned potential PET-MAD and D3(BJ), 2 runs (155 atoms): 270 to 1,442 s each on 8 vCPUs (AMD EPYC).", "r²SCAN+rVV10 search for saddles and their ends in the DFT code, with the learned potential PET-MAD choosing the steps, 2 runs (155 atoms): 701 to 825 s each on 32 vCPUs (AMD EPYC, Intel Xeon).", "rev-vdW-DF2 single point, with a search for lower electronic states, 3 runs (141 to 155 atoms): 44 to 87 s each on 16 vCPUs (AMD EPYC, Intel Xeon).", "optB88-vdW single point, with a search for lower electronic states, 3 runs (141 to 155 atoms): 44 to 88 s each on 16 vCPUs (AMD EPYC, Intel Xeon).", "HSE06-D3(BJ) single point, with a search for lower electronic states, 3 runs (141 to 155 atoms): 209 to 360 s each on 16 vCPUs (AMD EPYC).", "ωB97M-V single point, with a search for lower electronic states, 3 runs (141 to 155 atoms): 725 to 2,202 s each on 16 vCPUs (AMD EPYC, Intel Xeon).", "rev-vdW-DF2 single point of a molecule in the DFT code, with a search for lower electronic states, 2 runs (2 to 14 atoms): 17 to 50 s each on 8 vCPUs (AMD EPYC, Intel Xeon).", "optB88-vdW single point of a molecule in the DFT code, with a search for lower electronic states, 2 runs (2 to 14 atoms): 16 to 34 s each on 8 vCPUs (AMD EPYC, Intel Xeon).", "HSE06-D3(BJ) single point of a molecule in the DFT code, with a search for lower electronic states, 2 runs (2 to 14 atoms): 32 to 44 s each on 8 vCPUs (AMD EPYC, Intel Xeon).", "ωB97M-V single point of a molecule in the DFT code, with a search for lower electronic states, 2 runs (2 to 14 atoms): 78 to 102 s each on 8 vCPUs (AMD EPYC, Intel Xeon).", "rev-vdW-DF2 single points on 5 structures in the DFT code, with a search for lower electronic states (155 atoms): 214 s on 16 vCPUs (AMD EPYC).", "optB88-vdW single points on 5 structures in the DFT code, with a search for lower electronic states (155 atoms): 206 s on 16 vCPUs (AMD EPYC).", "HSE06-D3(BJ) single points on 5 structures in the DFT code, with a search for lower electronic states (155 atoms): 2,705 s on 16 vCPUs (Intel Xeon).", "ωB97M-V single points on 5 structures in the DFT code, with a search for lower electronic states (155 atoms): 3,702 s on 16 vCPUs (AMD EPYC).", "rev-vdW-DF2 single points on 3 structures in the DFT code, with a search for lower electronic states (155 atoms): 138 s on 16 vCPUs (AMD EPYC).", "optB88-vdW single points on 3 structures in the DFT code, with a search for lower electronic states (155 atoms): 124 s on 16 vCPUs (AMD EPYC).", "HSE06-D3(BJ) single points on 3 structures in the DFT code, with a search for lower electronic states (155 atoms): 534 s on 16 vCPUs (AMD EPYC).", "ωB97M-V single points on 3 structures in the DFT code, with a search for lower electronic states (155 atoms): 2,359 s on 16 vCPUs (AMD EPYC).", "r²SCAN+rVV10 force constants by finite differences in the DFT code, 9 runs (141 to 155 atoms): 223 to 3,230 s each on 16 vCPUs (AMD EPYC, Intel Xeon).", "r²SCAN+rVV10 force constants by finite differences in the DFT code, 2 runs (2 to 14 atoms): 93 to 442 s each on 8 vCPUs (AMD EPYC, Intel Xeon).", "single points of a molecule or a capped cluster in HSE06-D3(BJ), ωB97M-V, r²SCAN+rVV10, in a triple-zeta basis, in the DFT code, 8 runs (2 to 25 atoms): 8 to 68 s each on 8 vCPUs (AMD EPYC, Intel Xeon).", "CCSD(T) of a molecule or a capped cluster in a triple-zeta basis, with MP2 in a quadruple-zeta one, in the DFT code, 2 runs (2 to 11 atoms): 11 to 112 s each on 8 vCPUs (Intel Xeon).", "CCSD(T) of a molecule or a capped cluster in a triple-zeta basis, with MP2 in a quadruple-zeta one, in the DFT code (14 atoms): 34 s on 16 vCPUs (AMD EPYC).", "CCSD(T) of a molecule or a capped cluster in a triple-zeta basis, with MP2 in a quadruple-zeta one, in the DFT code, 5 runs (23 to 25 atoms): 68 to 365 s each on 32 vCPUs (AMD EPYC, Intel Xeon)."]}